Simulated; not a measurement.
{"formula": "Mg8In3Bi2", "space_group": "Cmmm", "property": "orbital make-up of the electronic states", "method": {"name": "r²SCAN, with Löwdin's projections of the states", "program": "our DFT code", "known_error": "In our tests on 61 crystals, our DFT code and VASP agreed within 0.05 eV on a centre and 1 point on a share nine times in ten, but another choice of orbitals often changes a share by 10 to 60% of itself, and typically moves a centre by 0.1 eV, or by 0.3 for an early metal's d and 0.7 for a metal's p."}, "notes": ["Our DFT code projects the states on free atoms' orbitals, made orthogonal by Löwdin's method, and our own script averages over energy, so counts and shares are approximate.", "A shell's centre is the mean energy of the middle 80% of its filled states, over all its element's atoms, and its marks are the means around their 10% and 90% points. Its count includes its share of the bonds, so a formally empty shell has one too.", "Energies are from the Fermi level, and states are counted down to −17 eV. A shell may have gaps between its marks, so its centre is a mean and needn't be a level. Weight in a distant band can pull a mark far out, and the centre too.", "Densities of states are of both spins, and are converged to about 5%, except beside narrow peaks and in dips. Those at the Fermi level are averaged over about 0.1 eV, so beside a steep edge they take in its tail.", "The rest of the states lies in shells that aren't named, such as most elements' outer s, or in no orbital, as between the atoms. Most metals' empty p shells aren't projected on, so their neighbours' counts and shares take in part of that weight.", "These states are calculated without spin–orbit coupling, which would split Bi 6p and In 5p."], "values": {"filled_shells": {"In 5s": {"electrons_per_atom": 1.6, "centre_eV": -5.72, "lower_mark_eV": -8.3, "upper_mark_eV": -1.6}, "In 5p": {"electrons_per_atom": 3.4, "centre_eV": -2.64, "lower_mark_eV": -5.9, "upper_mark_eV": -0.5}, "Bi 6s": {"electrons_per_atom": 1.9, "centre_eV": -11.55, "lower_mark_eV": -11.8, "upper_mark_eV": -8.3}, "Bi 6p": {"electrons_per_atom": 4.8, "centre_eV": -3.04, "lower_mark_eV": -4.7, "upper_mark_eV": -1.4}}, "states_at_the_fermi_level_per_eV_per_atom": 0.32, "mean_states_per_eV_per_atom_in_ranges_from_the_fermi_level": {"−1.5 to 0 eV": 0.29, "−0.3 to 0 eV": 0.32, "0 to 0.3 eV": 0.25, "0 to 1.5 eV": 0.38}, "shares_at_the_fermi_level_percent": {"In 5p": 45, "Bi 6p": 10, "In 5s": 7, "Bi 6s": 1, "the rest": 38}, "states_at_the_fermi_level_per_eV_per_atom_of_its_element": {"In 5s": 0.092, "In 5p": 0.61, "Bi 6s": 0.024, "Bi 6p": 0.2}}, "structure": {"cell": {"a": 9.674, "b": 15.15, "c": 4.679}, "sites": [["Mg", "4i", 0, 0.107, 0], ["Mg", "4i", 0, 0.3709, 0], ["Mg", "8q", 0.249, 0.3792, 0.5], ["In", "2c", 0.5, 0, 0.5], ["In", "4g", 0.253, 0, 0], ["Bi", "4j", 0, 0.2382, 0.5]], "relaxed_in": "r²SCAN", "starting_structure": "a calculated one from the Alexandria database"}, "ground_state": {"method": "r²SCAN", "program": "our DFT code", "energy_above_hull_meV_per_atom": 79, "magnetic_order": "none"}, "notes_on_the_results": {"notes": ["Within 1.5 eV of the Fermi level the density of states, per eV and atom and averaged over about 0.1 eV, is highest (0.48) at the upper end of that range. Within 1.5 eV of the Fermi level it is lowest (0.23) at −0.90 eV."]}, "run_times": {"this_property": ["Our DFT code, r²SCAN single point with density of states (13 atoms, 200 k-points, 896-point k-mesh for the density of states): 52 s on 16 vCPUs (Intel Xeon)."]}}